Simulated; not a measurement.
{"formula": "Li5ReO5", "space_group": "C2/m", "property": "altermagnetism and spin splitting", "method": {"name": "r²SCAN", "program": "dft", "known_error": "Its classing of a given order agreed with a second analysis for all 137 antiferromagnets in our tests, so it is as sure as the calculated order and structure."}, "notes": ["The values leave out spin–orbit coupling.", "The remaining notes are on the crystal's structure and ground state.", "The ground state's two gaps alone don't show whether spin–orbit coupling has inverted the bands.", "The magnetic orders were compared without spin–orbit coupling, which is strong on Re, and can change which is lowest.", "r²SCAN can choose the wrong magnetic order, or give one to a crystal that really has none."], "caution": "The crystal's structure or ground state is in some doubt; see the notes after the results.", "structure": {"cell": {"a": 9.588, "b": 3.944, "c": 5.729, "beta": 108.44}, "sites": [["Li", "2a", 0, 0, 0], ["Li", "4i", 0.2911, 0, 0.1578], ["Li", "4i", 0.3113, 0, 0.6377], ["Re", "2c", 0, 0, 0.5], ["O", "2d", 0, 0.5, 0.5], ["O", "4i", 0.1465, 0, 0.3268], ["O", "4i", 0.155, 0, 0.8182]], "relaxed_in": "r²SCAN", "starting_structure": "a calculated one from the Open Quantum Materials Database"}, "values": {"is_altermagnet": false, "largest_spin_moment_within_a_sphere_μB": 0.79}, "ground_state": {"method": "r²SCAN", "program": "dft", "energy_above_hull_meV_per_atom": 41, "magnetic_order": "antiferromagnetic"}, "notes_on_the_results": {"notes": ["In the calculated order, spins are opposed in all of the Re–Re pairs at 3.94 Å and in half at 5.18 Å. The real crystal's pattern can be another.", "It isn't an altermagnet, since a translation takes one spin's atoms to the other's, which makes the two spins' bands the same at every k-point. None of the orders that were searched is one.", "The remaining notes are on the crystal's structure and ground state.", "Against the structure on which the magnetic orders were first compared, the lowest one's relaxation strains the crystal by up to 2.5% and shifts atoms by up to 0.09 Å.", "Without a U, the gap in r²SCAN of a compound with moments on an open d shell can be several times too narrow."]}}